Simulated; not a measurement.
{"formula": "Y3Co8Al", "space_group": "R3m", "property": "magnetic ground state among collinear orders", "method": {"name": "r²SCAN", "program": "dft", "known_error": "On metals of V to Ni other than oxides and halides in our tests, it told rightly whether a magnet has a net moment or is an antiferromagnet in 82 of 96, made strong magnets' net moments 14% too large on average, and gave moments to 13 of 22 that have no magnetic order. Its competing phases and elements may have used any of our builds. Put on one zero, their energies agreed within 0.13 meV per atom in nine of ten, but about one magnetic run in fifty ended in another state."}, "notes": ["The moments are spins alone, and a site's is that within a sphere whose radius is about 0.4 of its atom's shortest bond.", "A label such as Y1 counts that element's sites, in the structure's order.", "Moments that are too large can reverse the polarisation's sign, as they do in iron.", "r²SCAN puts the magnetic metals Cr, Fe and Co too low in energy beside many of their compounds, so one that has been made can seem unstable, most of all where that element is among its competing phases.", "In our tests r²SCAN made most magnetic metals' net moments too large, a few by over half. A weak moment can be several times too large, and even a large one may not be real."], "caution": "Some of these results are doubtful; see the notes after them.", "values": {"magnetic_order": "ferromagnetic", "kind_of_order_is_decided_in_this_method": true, "net_moment_μB_per_formula_unit": 10.62, "magnetisation_T": 0.7, "site_moments_μB": {"Y1": -0.23, "Y2": -0.31, "Y3": -0.25, "Co1": 1.78, "Co2": 1.54, "Co3": 1.65, "Co4": 1.69}, "spin_polarisation_at_fermi_level_percent": -42, "list_of_orders": [{"order": "parallel spins", "energy_meV_per_magnetic_atom": 0}, {"order": "spins opposed in none of the Co1–Co3 pairs at 2.41 Å, none of the Co1–Co4 pairs at 2.51 Å, none of the Co2–Co3 pairs at 2.53 Å and all of the Co2–Co4 pairs at 2.56 Å", "energy_meV_per_magnetic_atom": 27}, {"order": "spins opposed in none of the Co1–Co3 pairs at 2.41 Å, all of the Co1–Co4 pairs at 2.51 Å, none of the Co2–Co3 pairs at 2.53 Å and none of the Co2–Co4 pairs at 2.56 Å", "energy_meV_per_magnetic_atom": 28}, {"order": "spins opposed in all of the Co1–Co3 pairs at 2.41 Å, none of the Co1–Co4 pairs at 2.51 Å, none of the Co2–Co3 pairs at 2.53 Å and none of the Co2–Co4 pairs at 2.56 Å", "energy_meV_per_magnetic_atom": 32}]}, "structure": {"cell": {"a": 5.004, "c": 24.53}, "sites": [["Y", "3a", 0, 0, 0], ["Y", "3a", 0, 0, 0.1284], ["Y", "3a", 0, 0, 0.5083], ["Co", "3a", 0, 0, 0.3123], ["Co", "3a", 0, 0, 0.8157], ["Co", "9b", 0.1622, 0.8378, 0.9014], ["Co", "9b", 0.168, 0.832, 0.3957], ["Al", "3a", 0, 0, 0.6301]], "relaxed_in": "r²SCAN", "starting_structure": "a calculated one from the Alexandria database"}, "ground_state": {"method": "r²SCAN", "program": "dft", "energy_above_hull_meV_per_atom": 87}, "notes_on_the_results": {"notes": ["By their coarse meshes of k-points, the list's energies can be several meV off.", "The polarisation is averaged over about 0.1 eV, and is negative since it favours the minority spin.", "The opposed moments on Y are too small to count in the order's name, and over 0.5 μB they would make it ferrimagnetic.", "This is the lowest state found from 20 collinear starts. The list's distances and energies, per Co, are from rougher runs with fewer k-points, on the structure relaxed from parallel spins. With the two compared states relaxed and with the full k-points, the best other state of short period (spins opposed in all of the Co1–Co3 pairs at 2.41 Å, none of Co1–Co4 at 2.51 Å, all of Co2–Co3 at 2.53 Å and none of Co2–Co4 at 2.56 Å) lies 31 meV per Co higher. An order that turns over less often, as with two layers up and two down, or unevenly, as with one spin in four, lies closer to parallel spins, at +16.1 meV per Co with the full k-points, but isn't counted as the best other state. At least one more order whose period is longer than the shortest in its direction lies closer too, and isn't counted either. The list leaves out further states, from +44 up.", "The best other state, which lay at +66 meV per Co in the rougher runs, has relaxed into a structure that differs from the ground state's by a strain of up to 5.0% and shifts of up to 0.16 Å. A start with parallel spins that is relaxed from there reaches no clearly lower form."]}}